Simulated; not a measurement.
{"formula": "TlTaOBr2Cl2", "space_group": "C2", "property": "spin–orbit splittings at the band edges", "method": {"name": "r²SCAN with spin–orbit coupling", "program": "dft", "known_error": "In our tests on 11 semiconductors with no atom heavier than tellurium, r²SCAN's split-off energies were typically 5% under the measured ones (in Carrier and Wei, arXiv:cond-mat/0403409), while its gaps are usually too narrow, and its spin splittings have had only one test against measurement (Sakano et al., arXiv:1205.3005)."}, "notes": ["The bands, and so the gap, were made self-consistent with spin–orbit coupling, with no atom moved.", "Coordinates of k are in the reciprocal axes of the conventional cell.", "The remaining notes are on the crystal's structure and ground state.", "The gap of a halide in r²SCAN+rVV10 is typically 25 to 35% too narrow, by our tests."], "values": {"r²SCAN_gap_without_the_coupling_eV": 1.83, "r²SCAN_gap_with_the_coupling_eV": 1.76, "valence_top_at": "zone-boundary point k = (0, 0, 0.5)", "conduction_bottom_at": "near k = (0.16, 0.51, 0)", "valence_spin_splitting_meV": 0, "valence_spin_splitting_coefficient_α_eV_Å": "under 0.05", "conduction_spin_splitting_meV": 1}, "structure": {"cell": {"a": 12.869, "b": 3.882, "c": 7.509, "beta": 105.99}, "sites": [["Tl", "2a", 0, 0, 0], ["Ta", "2b", 0, 0.4732, 0.5], ["O", "2b", 0, -0.0013, 0.5], ["Br", "4c", 0.1461, 0.5053, 0.3312], ["Cl", "4c", 0.1356, 0.5055, 0.7909]], "relaxed_in": "r²SCAN+rVV10", "starting_structure": "a calculated one from the Open Quantum Materials Database"}, "ground_state": {"method": "r²SCAN+rVV10", "program": "dft", "energy_above_hull_meV_per_atom": 7, "magnetic_order": "none"}, "notes_on_the_results": {"notes": ["Without the coupling, neither edge is a threefold level that lies clear of the other bands, so no split-off energy is given.", "Spins at the valence edge: the band's two branches lie within 1 meV of each other. Near the zone-boundary point k = (0, 0, 0.5) they have no splitting that is linear in k, or one with a coefficient under 0.05 eV Å. The fit gives about 0.019, which is too small to be resolved here.", "Spins at the conduction edge: the band's two branches lie within 1 meV of each other. The edge lies 0.175 Å⁻¹ from the zone-boundary point k = (0.5, 0.5, 0), where time reversal makes them meet, and 1.4 meV lower than the band there. That is more than the splitting, so the edge has been moved by something else, and no linear coefficient describes it. Close to that point the band's branches part by 2αk, with α of 0.06 eV Å roughly along [0 0 1] and next to nothing across it, which doesn't count as the edge's."]}, "run_times": {"this_property": ["r²SCAN single point, 2 runs (7 atoms): 16 s (60 k-points) and 32 s (225 k-points) on 4 vCPUs (Intel Xeon).", "r²SCAN single point with band energies, 2 runs (7 atoms, 60 k-points): 24 s (bands at 12 k-points) and 53 s (bands at 88 k-points) on 4 vCPUs (Intel Xeon).", "r²SCAN+SOC single point with band energies (7 atoms, 60 k-points, with a search for the band edges over many further k-points): 19 s on 16 vCPUs (Intel Xeon).", "Together these used 13 vCPU-minutes."]}}